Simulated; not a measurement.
{"formula": "SrLaTa2O3N3", "space_group": "P1", "property": "infrared spectrum", "method": {"name": "r²SCAN, from the harmonic vibrations at Γ and the Born charges", "program": "dft", "known_error": "In our tests of r²SCAN on 200 measured infrared and Raman lines of 41 crystals, half of the frequencies were within 1.6% and nine in ten within 7%, soft ones worst, but no intensity was compared with a measurement."}, "notes": ["By symmetry, the optical modes are 57A, seen in both Raman and infrared spectra.", "Only a few kinds of bond are examined in naming a mode's motion, so it may also stretch others.", "The lines are at their harmonic, transverse frequencies. Stability away from Γ wasn't calculated. Intensities are areas, averaged over directions and for a mole of the formula as it's written. A relative one has the largest as 100. Only the main shares of the kinetic energy are given.", "The values leave out spin–orbit coupling.", "The remaining notes are on the crystal's structure and ground state.", "The gap in r²SCAN is typically 20 to 30% too narrow, by our tests."], "structure": {"cell": {"a": 5.646, "b": 5.652, "c": 8.292, "alpha": 89.95, "beta": 89.92, "gamma": 89.09}, "sites": [["Sr", "1a", 0, 0, 0], ["Sr", "1a", 0.5019, 0.5237, 0.4972], ["La", "1a", 0.505, 0.4974, 0.9989], ["La", "1a", 1.0023, 0.0331, 0.5009], ["Ta", "1a", 0.0063, 0.5191, 0.755], ["Ta", "1a", 0.4925, 0, 0.7563], ["Ta", "1a", 0.505, 0.0224, 0.2557], ["Ta", "1a", 0.9945, 0.5061, 0.2555], ["O", "1a", 0.1999, 0.2154, 0.7583], ["O", "1a", 0.214, 0.2238, 0.2126], ["O", "1a", 0.2932, 0.7127, 0.2142], ["O", "1a", 0.7055, 0.2941, 0.7195], ["O", "1a", 0.786, 0.8013, 0.7069], ["O", "1a", 0.7949, 0.8043, 0.2647], ["N", "1a", 0.0307, 0.4905, 0.4858], ["N", "1a", 0.2871, 0.7149, 0.7561], ["N", "1a", 0.4413, 0.0126, 0.4845], ["N", "1a", 0.53, 0.0046, 0.9855], ["N", "1a", 0.7158, 0.2934, 0.2516], ["N", "1a", 0.9438, 0.5239, 0.985]], "relaxed_in": "r²SCAN", "starting_structure": "a calculated one from the Materials Project"}, "values": {"infrared_active_lines": 57, "strongest_line_cm-1": 636, "its_intensity_km_per_mol": 2775, "total_intensity_km_per_mol": 22250, "highest_polar_longitudinal_frequency_cm-1": 964, "lines": [{"frequency_cm-1": 56, "symmetry": "A", "relative_intensity": 16, "raman_active": true, "kinetic_energy": "La 52%, O 25%"}, {"frequency_cm-1": 63, "symmetry": "A", "relative_intensity": 17, "raman_active": true, "kinetic_energy": "O 35%, La 32%, N 22%"}, {"frequency_cm-1": 77, "symmetry": "A", "relative_intensity": 15, "raman_active": true, "kinetic_energy": "La 50%, Ta 28%"}, {"frequency_cm-1": 88, "symmetry": "A", "relative_intensity": 7, "raman_active": true, "kinetic_energy": "Ta 31%, Sr 23%, La 20%"}, {"frequency_cm-1": 92, "symmetry": "A", "relative_intensity": 1, "raman_active": true, "kinetic_energy": "Ta 82%"}, {"frequency_cm-1": 95, "symmetry": "A", "relative_intensity": 6, "raman_active": true, "kinetic_energy": "Ta 28%, Sr 27%, La 27%"}, {"frequency_cm-1": 104, "symmetry": "A", "relative_intensity": 10, "raman_active": true, "kinetic_energy": "Sr 31%, La 26%, Ta 25%"}, {"frequency_cm-1": 112, "symmetry": "A", "relative_intensity": 6, "raman_active": true, "kinetic_energy": "Sr 38%, La 31%, Ta 20%"}, {"frequency_cm-1": 115, "symmetry": "A", "relative_intensity": 1, "raman_active": true, "kinetic_energy": "Sr 48%, La 32%"}, {"frequency_cm-1": 120, "symmetry": "A", "relative_intensity": 4, "raman_active": true, "kinetic_energy": "La 43%, O 23%, Sr 16%"}, {"frequency_cm-1": 125, "symmetry": "A", "relative_intensity": 4, "raman_active": true, "kinetic_energy": "La 47%, O 15%, Ta 15%"}, {"frequency_cm-1": 129, "symmetry": "A", "relative_intensity": 5, "raman_active": true, "kinetic_energy": "La 41%, O 33%"}, {"frequency_cm-1": 133, "symmetry": "A", "relative_intensity": 0, "raman_active": true, "kinetic_energy": "Ta 77%"}, {"frequency_cm-1": 135, "symmetry": "A", "relative_intensity": 1, "raman_active": true, "kinetic_energy": "Sr 33%, La 28%, Ta 17%"}, {"frequency_cm-1": 142, "symmetry": "A", "relative_intensity": 2, "raman_active": true, "kinetic_energy": "Sr 62%, Ta 23%"}, {"frequency_cm-1": 150, "symmetry": "A", "relative_intensity": 11, "raman_active": true, "kinetic_energy": "Sr 64%"}, {"frequency_cm-1": 154, "symmetry": "A", "relative_intensity": 1, "raman_active": true, "kinetic_energy": "Sr 61%, Ta 17%"}, {"frequency_cm-1": 158, "symmetry": "A", "relative_intensity": 68, "raman_active": true, "kinetic_energy": "Ta 37%, O 30%, Sr 16%"}, {"frequency_cm-1": 170, "symmetry": "A", "relative_intensity": 16, "raman_active": true, "kinetic_energy": "Sr 33%, Ta 26%, La 20%"}, {"frequency_cm-1": 175, "symmetry": "A", "relative_intensity": 34, "raman_active": true, "kinetic_energy": "Ta 35%, Sr 28%, O 18%"}, {"frequency_cm-1": 180, "symmetry": "A", "relative_intensity": 54, "raman_active": true, "kinetic_energy": "Ta 47%, N 21%"}, {"frequency_cm-1": 197, "symmetry": "A", "relative_intensity": 0, "raman_active": true, "kinetic_energy": "O 54%, Ta 27%"}, {"frequency_cm-1": 208, "symmetry": "A", "relative_intensity": 17, "raman_active": true, "kinetic_energy": "Ta 73%"}, {"frequency_cm-1": 211, "symmetry": "A", "relative_intensity": 4, "raman_active": true, "kinetic_energy": "Ta 49%, N 22%, O 21%"}, {"frequency_cm-1": 218, "symmetry": "A", "relative_intensity": 25, "raman_active": true, "kinetic_energy": "Ta 48%, N 26%, O 18%"}, {"frequency_cm-1": 238, "symmetry": "A", "relative_intensity": 27, "raman_active": true, "kinetic_energy": "Ta 52%, N 23%, O 20%"}, {"frequency_cm-1": 240, "symmetry": "A", "relative_intensity": 24, "raman_active": true, "kinetic_energy": "Ta 51%, N 23%, O 19%"}, {"frequency_cm-1": 252, "symmetry": "A", "relative_intensity": 4, "raman_active": true, "kinetic_energy": "O 45%, N 36%, Ta 17%"}, {"frequency_cm-1": 256, "symmetry": "A", "relative_intensity": 24, "raman_active": true, "kinetic_energy": "Ta 34%, O 34%, N 30%"}, {"frequency_cm-1": 267, "symmetry": "A", "relative_intensity": 0, "raman_active": true, "kinetic_energy": "N 35%, Ta 33%, O 30%"}, {"frequency_cm-1": 284, "symmetry": "A", "relative_intensity": 53, "raman_active": true, "kinetic_energy": "O 51%, N 36%"}, {"frequency_cm-1": 292, "symmetry": "A", "relative_intensity": 64, "raman_active": true, "kinetic_energy": "O 56%, N 28%"}, {"frequency_cm-1": 315, "symmetry": "A", "relative_intensity": 19, "raman_active": true, "kinetic_energy": "O 61%, N 35%"}, {"frequency_cm-1": 334, "symmetry": "A", "relative_intensity": 2, "raman_active": true, "kinetic_energy": "O 80%"}, {"frequency_cm-1": 342, "symmetry": "A", "relative_intensity": 2, "raman_active": true, "kinetic_energy": "O 73%, N 20%"}, {"frequency_cm-1": 350, "symmetry": "A", "relative_intensity": 0, "raman_active": true, "kinetic_energy": "N 87%"}, {"frequency_cm-1": 364, "symmetry": "A", "relative_intensity": 0, "raman_active": true, "kinetic_energy": "N 68%, O 22%"}, {"frequency_cm-1": 378, "symmetry": "A", "relative_intensity": 0, "raman_active": true, "kinetic_energy": "N 81%, O 17%"}, {"frequency_cm-1": 394, "symmetry": "A", "relative_intensity": 1, "raman_active": true, "kinetic_energy": "N 75%, O 16%"}, {"frequency_cm-1": 408, "symmetry": "A", "relative_intensity": 2, "raman_active": true, "kinetic_energy": "N 76%, O 16%"}, {"frequency_cm-1": 445, "symmetry": "A", "relative_intensity": 2, "raman_active": true, "kinetic_energy": "O 67%, N 31%"}, {"frequency_cm-1": 457, "symmetry": "A", "relative_intensity": 0, "raman_active": true, "kinetic_energy": "N 59%, O 40%"}, {"frequency_cm-1": 470, "symmetry": "A", "relative_intensity": 1, "raman_active": true, "kinetic_energy": "O 63%, N 33%", "motion": "stretches Ta–O"}, {"frequency_cm-1": 482, "symmetry": "A", "relative_intensity": 4, "raman_active": true, "kinetic_energy": "N 67%, O 32%"}, {"frequency_cm-1": 486, "symmetry": "A", "relative_intensity": 0, "raman_active": true, "kinetic_energy": "O 75%, N 22%", "motion": "stretches Ta–O"}, {"frequency_cm-1": 487, "symmetry": "A", "relative_intensity": 1, "raman_active": true, "kinetic_energy": "O 56%, N 41%"}, {"frequency_cm-1": 506, "symmetry": "A", "relative_intensity": 5, "raman_active": true, "kinetic_energy": "O 80%, N 19%", "motion": "stretches Ta–O"}, {"frequency_cm-1": 561, "symmetry": "A", "relative_intensity": 1, "raman_active": true, "kinetic_energy": "O 87%", "motion": "stretches Ta–O"}, {"frequency_cm-1": 584, "symmetry": "A", "relative_intensity": 35, "raman_active": true, "kinetic_energy": "O 80%, N 20%", "motion": "stretches Ta–O"}, {"frequency_cm-1": 593, "symmetry": "A", "relative_intensity": 3, "raman_active": true, "kinetic_energy": "N 94%", "motion": "stretches Ta–N"}, {"frequency_cm-1": 619, "symmetry": "A", "relative_intensity": 19, "raman_active": true, "kinetic_energy": "O 78%, N 21%", "motion": "stretches Ta–O"}, {"frequency_cm-1": 636, "symmetry": "A", "relative_intensity": 100, "raman_active": true, "kinetic_energy": "N 90%", "motion": "stretches Ta–N"}, {"frequency_cm-1": 641, "symmetry": "A", "relative_intensity": 1, "raman_active": true, "kinetic_energy": "O 74%, N 26%", "motion": "stretches Ta–O"}, {"frequency_cm-1": 689, "symmetry": "A", "relative_intensity": 70, "raman_active": true, "kinetic_energy": "N 94%", "motion": "stretches Ta–N"}, {"frequency_cm-1": 883, "symmetry": "A", "relative_intensity": 0, "raman_active": true, "kinetic_energy": "N 97%", "motion": "stretches Ta–N"}, {"frequency_cm-1": 904, "symmetry": "A", "relative_intensity": 0, "raman_active": true, "kinetic_energy": "N 66%, O 33%", "motion": "stretches Ta–N"}, {"frequency_cm-1": 946, "symmetry": "A", "relative_intensity": 10, "raman_active": true, "kinetic_energy": "N 78%, O 21%", "motion": "stretches Ta–N"}]}, "ground_state": {"method": "r²SCAN", "program": "dft", "energy_above_hull_meV_per_atom": 44, "magnetic_order": "none"}, "notes_on_the_results": {"notes": ["The Born charges, as means over directions and each element's atoms, are 2.49 for Sr, 4.36 for La, 7.48 for Ta, −3.23 for O and −4.04 for N. A line's dipole needn't follow from the mean Born charges, since their principal values run from −5.53 to −1.90 for O and from −7.76 to −2.07 for N."]}, "run_times": {"this_property": ["r²SCAN DFPT Γ-point phonons, permittivity and Born charges with their ground state (20 atoms, 90 k-points, further k-points of its own for the field's response): 2.9 min on 16 vCPUs (Intel Xeon).", "r²SCAN DFPT Γ-point phonons with their ground state (20 atoms, 350 k-points): 14 min on 16 vCPUs (Intel Xeon).", "Together these used 4.5 vCPU-hours."]}}